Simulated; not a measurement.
{"formula": "ErCuSb2", "space_group": "P4/nmm", "property": "electric field gradients and quadrupole couplings", "method": {"name": "r²SCAN", "program": "our DFT code", "known_error": "In our tests on 74 crystals, 83 quadrupole couplings of various elements lay typically 10% from the measured ones, and within 25% four times in five, though small ones can be far off."}, "notes": ["The gradients are for atoms at rest. Vzz is the tensor's principal value of largest size. A coupling is the size of eQVzz/h, for the isotope's tabulated quadrupole moment Q (Stone, IAEA, INDC(NDS)-0833, 2021). A site's number counts its element's sites in the structure's order.", "Spin–orbit coupling is left out, which can move the gradients at and beside Sb. In our tests it moved some heavy elements' by next to nothing, and Bi's in Bi₂Se₃ by over half.", "In our tests on five metals of lanthanides with 4f in the core, each relaxed in both codes, our DFT code's and VASP's gradients at atoms other than the lanthanide and Pt differed by up to a quarter, and small ones and their asymmetries by more.", "Any hyperfine field from the 4f moments of Er is left out.", "The remaining notes are on the crystal's structure and ground state.", "Er is calculated as trivalent, with its 4f electrons held in the core, so their moment and levels are left out. Its PAW file is pslibrary's, regenerated with an added f projector that was set by agreement with VASP.", "The ground state's values with spin–orbit coupling are our DFT code's without it, plus the changes that VASP finds in r²SCAN, since our DFT code can't add it with our PAW files that hold 4f electrons in the core."], "caution": "Some of these results are doubtful; see the notes after them.", "values": {"sites": {"Er": {"Vzz_1e21_V_per_m2": null}, "Cu": {"Vzz_1e21_V_per_m2": 0.12, "asymmetry": 0.0, "Vzz_axis": "along c", "isotope": "63Cu", "quadrupole_coupling_size_MHz": 0.623, "highest_NQR_line_MHz": 0.312}, "Sb1": {"Vzz_1e21_V_per_m2": -33.1, "asymmetry": 0.0, "isotope": "121Sb", "quadrupole_coupling_size_MHz": 434, "highest_NQR_line_MHz": 130}, "Sb2": {"Vzz_1e21_V_per_m2": 5.31, "asymmetry": 0.0, "isotope": "121Sb", "quadrupole_coupling_size_MHz": 69.8, "highest_NQR_line_MHz": 20.9}}}, "structure": {"origin_choice": 2, "cell": {"a": 4.236, "c": 9.958}, "sites": [["Er", "2c", 0.25, 0.25, 0.2519], ["Cu", "2a", 0.75, 0.25, 0], ["Sb", "2b", 0.75, 0.25, 0.5], ["Sb", "2c", 0.25, 0.25, 0.8394]], "relaxed_in": "r²SCAN", "starting_structure": "a calculated one from the Materials Project"}, "ground_state": {"method": "r²SCAN", "program": "our DFT code", "energy_above_hull_meV_per_atom": 9, "magnetic_order_without_4f_moments": "none"}, "notes_on_the_results": {"notes": ["In 10²¹ V/m², Vzz comes out as +1.36 (asymmetry 0.00) at Er. That isn't given as a value, since the 4f electrons are frozen as a round shell, which leaves out their own gradient.", "At Cu, a coarser mesh of k-points changes the gradient by 7%.", "By Löwdin's projections, Cu's d orbitals hold 9.78 electrons, and dxy + dx²−y² − (dxz + dyz)/2 − dz² is +0.02, with z along the axis of Vzz. These counts move charge from anions to cations, so they compare only between sites with like neighbours, and to about 0.03 electron. A positive imbalance makes Vzz more positive, but uneven p orbitals, which aren't counted, often outweigh it.", "At Sb1 and Sb2, a coarser mesh of k-points may change the gradient by up to a quarter, or by 0.04 × 10²¹ V/m² where it is small.", "The remaining notes are on the crystal's structure and ground state.", "An estimate puts this formula's other structure higher. It rests on a stored DFT result in VASP's r²SCAN, shifted by a fit to the scale of our DFT code's r²SCAN. Only the shift depends on a structure that a learned potential relaxed."]}, "run_times": {"this_property": ["Our DFT code, r²SCAN single point with electric field gradients (8 atoms, 2,250 k-points): 15 s on 16 vCPUs (AMD EPYC).", "Our DFT code, r²SCAN single point with electric field gradients (8 atoms, 1,024 k-points): 28 s on 4 vCPUs (AMD EPYC).", "Our DFT code, r²SCAN single point (8 atoms, 486 k-points): 30 s on 4 vCPUs (AMD EPYC).", "Together these used 7.9 vCPU-minutes."]}}